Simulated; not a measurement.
{"formula": "FrIn(SeO4)2", "space_group": "P-3", "property": "refractive index and optical absorption", "method": {"name": "r²SCAN by independent particles, moved to HSE06's gap, without excitons, local fields, phonons or spin–orbit coupling", "program": "dft", "known_error": "In our tests on 54 crystals with direct gaps over 1.2 eV, it missed the refractive index measured below the gap by 3% on average, while Abbe numbers were about a quarter too high, and absorption near the edge was often only half the measured."}, "notes": ["Coordinates of k are in the reciprocal axes of the conventional cell.", "The remaining notes are on the crystal's structure and ground state.", "Nearly all the compounds of Fr from which the hull is built are copies of like elements' compounds, so a missing competing phase is likelier than usual.", "The gap in r²SCAN is typically 20 to 30% too narrow, by our tests."], "structure": {"cell": {"a": 5.169, "c": 9.37}, "sites": [["Fr", "1a", 0, 0, 0], ["In", "1b", 0, 0, 0.5], ["Se", "2d", "1/3", "2/3", 0.3044], ["O", "2d", "1/3", "2/3", 0.1316], ["O", "6g", 0.0447, 0.352, 0.3624]], "relaxed_in": "r²SCAN", "starting_structure": "a guess, made by putting other elements into another crystal's structure, with its cell estimated from like compounds, by learned potentials and a fit to DFT's volumes"}, "values": {"refractive_index_at_long_wavelengths": 1.67, "electronic_permittivity": 2.8, "refractive_index_at_589_nm": 1.69, "refractive_index_at_589_nm_by_polarisation": {"across c": 1.69, "along c": 1.7}, "birefringence_at_long_wavelengths": 0.007, "birefringence_at_589_nm": 0.007, "abbe_number": 48, "onset_of_direct_absorption_at_1_per_μm_eV": 5.86, "onset_above_band_gap_eV": 0.88, "onset_of_direct_absorption_at_10_per_μm_eV": 6.25, "direct_absorption_at_589_nm_per_μm": 0, "efficiency_of_an_ideal_solar_cell_0.5_μm_thick_by_direct_absorption_percent": 0.0}, "ground_state": {"method": "r²SCAN", "program": "dft", "energy_above_hull_meV_per_atom": 0, "magnetic_order": "none"}, "notes_on_the_results": {"notes": ["Every transition is moved up by 1.23 eV, which makes the least direct gap 5.13 eV, as in HSE06. The band gap in HSE06 is 4.97 eV, and without phonons nothing is absorbed between the two.", "The transition across r²SCAN's least direct gap, at a point near k = (0, 0, 0.11), is weak: its Kane energy 2|p|²/m is 0.01 eV, as a mean over polarisations (0.02 across c and 0.00 along c). That is summed over the 2 transitions within about 0.03 eV of the lowest. The first transition at that point whose mean Kane energy is 1 eV or more lies 0.86 eV higher.", "Direct absorption that is under 1 per μm, but can still matter in a thick piece, begins at the least direct gap of 5.13 eV.", "Some polarisation reaches 1 per μm at 5.81 eV, and at 5.95 eV all of them do, a spread of 0.14 eV. By axis, it is first reached at 5.95 eV across c and 5.81 eV along c.", "Up to 12 eV, the mean ε₂, smoothed by 0.1 eV, has peaks of 2.2 at 8.3 eV and 2.9 at 10.5 eV.", "Spin–orbit coupling, which is left out, narrows the band gap by 0.07 eV, but hardly changes the least direct one.", "The onsets share the error of HSE06's gap. In our tests on crystals other than halides to which it gave 4 to 6 eV, HSE06 missed 14 measured band gaps by 0.4 eV on average, nearly always too narrow, and 28 edges of absorption by as much, either way."]}, "run_times": {"this_property": ["HSE06 single point with band energies (12 atoms, 32 k-points, bands at 1 k-point): 16 s on 16 vCPUs (AMD EPYC).", "r²SCAN single point with independent-particle optics, 2 runs (12 atoms, 75 k-points): 12 s (1 k-point for the optics, 24 empty bands) and 3.8 min (44 empty bands, k·p interpolation between the k-points) on 4 vCPUs (AMD EPYC).", "Together these used 20 vCPU-minutes."]}}